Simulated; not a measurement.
{"film": "amorphous In–Zn oxide (In:Zn = 5:1)", "defect": "an oxygen vacancy", "method": "Plane-wave PAW DFT in VASP 6.6.1, with the potentials In_d, Ga_d_GW, Zn, O and H, at 450 eV, in a periodic amorphous cell of about 72 metal atoms, made self-consistent at the one k-point (¼, ¼, ¼). Each run begins with a rough one in PBEsol, which in a charged cell gives a BRMIX warning, as it starts from neutral atoms. Every run is a single point at a structure that r²SCAN relaxed in our DFT code, in a cell that a learned potential had quenched. A defect's structure is a minimum from a search about one site. It needn't be the lowest there, nor its charge the stable one. The cell has one defect for about 100 O, and a uniform background cancels any charge. Its O are matched to the perfect film's by the least movement, which also names any vacant site, and a distance from the defect is from the nearest of that site and its H. r²SCAN and LAK are meta-GGAs, and HSE06 is a screened hybrid. A shift is a core electron's binding energy, as XPS sees it, less its element's mean in the perfect cell. An initial-state shift has no hole, and is that of the depth of r²SCAN's 1s level, for the metals too. A shift with the hole comes from the cost in total energy of taking an electron from one atom's O 1s, In 3d, Ga 2p or Zn 2p shell and out of the cell, while the valence electrons relax, without spin, and the atoms and the other core electrons are held. That cost less the 1s level's depth is set against its mean over eight O, or two atoms of that metal, drawn at random from the perfect cell, and the difference is added to the initial-state shift. A defect's cell is aligned with the perfect one on the levels of the half of the atoms that lie furthest from the defect. The atoms described are any hydroxyl's O, the nearest metal to any H on metal and, where electrons are trapped, the nearby metal or pair of metals whose spheres gain most s electrons in r²SCAN. Beside an H, those must also match the metals that hold the electrons in our DFT code. If that leaves no O or no metal, the most changed one is added, which is that within 4 Å whose 1s level the defect moves most, up or down. In, Ga and Zn count as bonded to O within 2.65, 2.35 and 2.5 Å, and to H within 2.45, 2.2 and 2.25, and H to O within 1.3.", "film's_making": "The film is modelled by 7 cubic, periodic and stoichiometric cells of 174 atoms, with no surface and no hydrogen of their own. A learned potential cooled each from a melt, at 30 K/ps from 1,900 to 700 K, at no pressure. Most compositions were cooled more slowly, but those like this one then tend to crystallise. 1 more of this film's cells was dropped for beginning to crystallise. r²SCAN relaxed the cells to zero pressure, though a cube keeps a shear stress of about 1 GPa, and aged them: it put a vacancy (neutral, and +2) or a proton at each O, or a hydride beside each metal atom, relaxed, undid that and relaxed again, and kept any form that was over 0.04 eV lower with no O–O or metal–metal bond. A wider search can still find lower ones. A sputtered or ALD film isn't made so, and its structure may differ.", "known_errors": "An initial-state shift can have the wrong sign beside a defect: in our first 450 or so defects, r²SCAN's hole added 0.4 to 1.0 eV at a hydroxyl, and took 0.3 to 1.0 eV from a metal with trapped electrons, 0.2 ± 0.1 from a hydride's metal and 0.1 ± 0.2 from an O beside a vacancy. Beside a charged defect that was alone, with no free carriers, the shifts would be roughly 0.2 eV higher for each positive charge and lower for each negative one, which can be 100% of them, and that isn't added. The few drawn atoms leave the zero of the shifts with a hole unsure by about 0.04 eV, or 8% of a shift of 0.5 eV. In five defects' cells, a cutoff of 600 eV or four k-points moved r²SCAN's shifts by at most 0.01 eV, or 2% of their mean size. Between gases, such shifts were within about 5% of those of PySCF with all electrons, though each metal had only two or three gases. No larger cell was tried, and no second code has repeated a film.", "lab_check": "Against hydroxyls' measured O 1s shifts in eight crystalline hydroxides and oxyhydroxides, r²SCAN's were 14% (0.16 eV) off on average, mostly too small, which passes our bar of 25%. LAK's and HSE06's were 12% off. In amorphous InGaZnO₄, ZnGa₂O₄ and ZnAl₂O₄, seven separations of O 1s from a metal's line, less the same in that metal's own oxide, were 92% (0.23 eV) off in r²SCAN, which misses that bar, though the sources themselves scatter by 0.1 to 0.3 eV. The shifts of metal–metal bonds in GaSe and InSe had the right sign and were 33% too small, but are too few for a test. No shift at a vacancy or a hydride was checked.", "series": "XPS shifts: oxygen vacancies in amorphous In–Zn oxide (In:Zn = 5:1)", "cell": {"name": "cell 6, site 100", "atoms_with_no_defect": "In60 Zn12 O102", "side_Å": 13.24, "film's_density_g/cm³": 6.63}, "charge": "0", "metals_about_the_vacant_site_in_the_perfect_film": "In2Zn", "atoms_within_4_Å_of_the_defect_or_described_below,_by_their_numbers_in_this_cell,_xyz_in_Å": "the vacant site: 0.00 0.00 0.00; Zn 69: 0.17 -0.71 -1.55; In 8: 1.58 1.27 -0.32; In 38: -2.53 0.16 0.10; O 145: -1.73 0.05 -1.92; O 137: 1.86 -0.64 1.86; Zn 65: -0.77 1.54 2.09; O 86: 1.05 1.94 1.73; O 89: -1.86 -0.27 2.15; In 47: -0.12 -1.22 2.75; O 168: 0.12 2.96 -0.66; O 156: 0.25 -2.80 1.40; O 153: -0.02 -2.73 -1.64; O 129: -2.26 2.07 0.89; O 122: -2.72 -1.91 -0.26; O 77: 2.85 -1.74 -0.88; O 102: 1.14 -0.34 -3.26; In 13: -1.30 -3.48 0.15; In 9: 2.39 -2.57 1.32; O 88: 3.64 1.01 -1.23", "about_this_form": ["In r²SCAN this form's highest filled level lies over the conduction edge or within 0.3 eV of it, so in a larger cell the band may take its electrons."], "atoms": [{"line": "O 1s of atom 89", "is": "the most changed O within 4 Å", "neighbours_(and_how_many_O_each_metal_has)": "In at 2.08 Å (5 O), Zn at 2.11 Å (4 O), In at 2.20 Å (5 O), In at 2.36 Å (6 O)", "from_the_defect_Å": 2.85, "in_the_perfect_film": "Zn at 2.02 Å (4 O), In at 2.09 Å (6 O), In at 2.21 Å (6 O), In at 2.29 Å (6 O)", "moved_from_there_Å": 0.24, "initial-state_shift_in_r²SCAN_eV": 0.4, "of_which_the_change_from_the_perfect_film_eV": 0.87, "shift_with_the_hole_eV": {"r²SCAN": 0.25, "LAK": 0.25, "HSE06": 0.25}}, {"line": "In 3d of atom 8", "is": "a metal with a share of the trapped electrons", "neighbours": "O at 2.21, 2.26, 2.27 and 2.44 Å; nearest metal Zn at 2.73 Å", "from_the_defect_Å": 2.05, "in_the_perfect_film": "O at 2.09, 2.10, 2.16, 2.24, 2.46 and 2.50 Å; nearest metal In at 3.07 Å", "moved_from_there_Å": 0.18, "s_electrons_gained_in_r²SCAN": 0.16, "initial-state_shift_in_r²SCAN_eV": 0.46, "of_which_the_change_from_the_perfect_film_eV": 0.39, "shift_with_the_hole_eV": {"r²SCAN": -0.45, "LAK": -0.45, "HSE06": -0.56}}], "other_atoms_within_4_Å": {"columns": "the atom (and its neighbours), its distance from the defect in Å, its initial-state shift in r²SCAN, and the change in that from the perfect film, in eV", "rows": ["Zn 69 (3 O, was 4 O) 1.71 0.83 0.92", "In 38 (5 O, was 6 O) 2.54 0.21 0.67", "O 145 (In3Zn) 2.59 0.59 0.36", "O 137 (In3, was In4) 2.71 -0.23 -0.25", "Zn 65 (4 O) 2.71 0.37 0.48", "O 86 (In3Zn) 2.80 0.09 0.05", "In 47 (5 O, was 6 O) 3.01 0.01 0.19", "O 168 (In4) 3.03 -0.21 0.05", "O 156 (In4) 3.14 -0.30 -0.26", "O 153 (InZn3) 3.18 0.37 0.13", "O 129 (In2Zn2) 3.19 0.11 0.37", "O 122 (In4, was In3) 3.33 -0.13 0.38", "O 77 (In3Zn) 3.45 0.20 0.38", "O 102 (In3Zn) 3.47 0.36 0.05", "In 13 (6 O) 3.72 -0.07 0.03", "In 9 (5 O) 3.75 0.19 -0.17", "O 88 (In5, was In4) 3.98 -0.04 0.03"]}, "initial-state_shifts_in_r²SCAN_of_the_cell's_101_O": {"mean_change_from_the_perfect_film_of_the_12_within_4_Å_eV": 0.18, "greatest_eV": {"here": 0.65, "at_the_same_sites_in_the_perfect_film": 0.65}, "number_over_+0.8_eV": {"here": 0, "at_the_same_sites_in_the_perfect_film": 0}}, "mean_seconds_for_one_hole_on_16_vCPUs,_with_the_last_two_starting_from_r²SCAN's_orbitals": {"the start in PBEsol": 265, "r²SCAN": 392, "LAK": 614, "HSE06": 2662}, "run_times": ["r²SCAN ground state, with core levels and field gradients, in VASP, 2 runs (173 to 174 atoms): 572 to 717 s each on 16 vCPUs (AMD EPYC).", "single points with a core hole in r²SCAN, then LAK, then HSE06, in VASP, 2 runs (173 atoms): 3,212 to 4,659 s each on 16 vCPUs (AMD EPYC, Intel Xeon).", "LAK ground state, with core levels and field gradients, in VASP (173 atoms): 835 s on 16 vCPUs (AMD EPYC).", "HSE06 ground state, with core levels and field gradients, in VASP (173 atoms): 2,064 s on 16 vCPUs (Intel Xeon)."]}